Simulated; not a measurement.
{"formula": "KCd(CO3)F", "space_group": "P-6c2", "property": "large polarons", "method": {"name": "r²SCAN, by Fröhlich's model and Feynman's solution of it, from the band masses, the Born charges and the vibrations at Γ", "program": "dft", "known_error": "In our tests on six simple semiconductors and halides, the electrons' coupling lay within 20% of the value that follows from measurements in five (listed by Devreese, arXiv:cond-mat/0004497) and was half of it in CuCl (whose measured phonon we took from memory), and holes, edges of d or f bands and compounds of Pb, Bi or Po weren't tested."}, "notes": ["Masses are in electron masses, at the polar phonons' energy from each band edge, and α is the Fröhlich coupling. The model leaves out short-range forces, which can trap a carrier whatever its α.", "Here k is in the reciprocal vectors of the cell that is given.", "The remaining notes are on the crystal's structure and ground state.", "The gap in r²SCAN is typically 20 to 30% too narrow, by our tests."], "caution": "The crystal's structure or ground state is in some doubt; see the notes after the results.", "structure": {"cell": {"a": 5.124, "c": 8.9}, "sites": [["K", "2a", 0, 0, 0], ["Cd", "2d", "1/3", "2/3", 0.25], ["C", "2f", "2/3", "1/3", 0.25], ["O", "6k", 0.3858, 0.1308, 0.25], ["F", "2c", "1/3", "2/3", 0]], "relaxed_in": "r²SCAN", "starting_structure": "a measured one from the Crystallography Open Database"}, "values": {"electron_frohlich_coupling": 3.87, "electron_polaron_binding_meV": 161, "electron_polaron_mass_m_e": 1.4, "hole_frohlich_coupling": 15.1, "hole_polaron_binding_meV": null, "hole_polaron_mass_m_e": null, "mean_longitudinal_polar_phonon_meV": 39}, "ground_state": {"method": "r²SCAN", "program": "dft", "energy_above_hull_meV_per_atom": 0, "magnetic_order": "none"}, "notes_on_the_results": {"notes": ["ε∞ is 2.52 and ε₀ is 7.56, and 1/ε∞ − 1/ε₀, as a mean over directions, is 0.263. The longitudinal polar modes that screen most lie between 17 and 184 meV. One mean stands for them only roughly.", "Electrons, at Γ: the conductivity mass is 0.56, and α uses ⟨√m⟩² = 0.56. Summed over the polar modes, α is 3.87, and with a mean phonon of 39 meV the length √(ħ/2mω) is 13.2 Å. The polaron is bound by 161 meV, and its mass is 1.4.", "Holes, at a point near k = (0.29, 0, 0): the conductivity mass is 6.5, and α uses ⟨√m⟩² = 8.5. Summed over the polar modes, α is 15.14, and with a mean phonon of 40 meV the length √(ħ/2mω) is 3.4 Å. The polaron is bound by 1080 meV, and its mass is 9200. With the band's anisotropy, the coupling adds to the polaron's mass, to first order, as α = 21.55 would in a round band. By direction and band, the masses run from about 2.5 to 41 or more, so one mass stands for them only roughly. The polaron's binding and mass count as no value, since so strongly coupled a carrier may well trap itself and hop, which a large polaron's model doesn't describe. The conductivity mass and the polaron's mass are unsure, since they depend on how the band is interpolated and averaged between the calculated directions.", "Each band within 0.12 eV of an edge is calculated out to 0.4 Å⁻¹ from it, and interpolated smoothly between the calculated directions. The conductivity mass is from the carriers' mean squared speed in those bands, by Boltzmann's weights. Their kT is set to two fifths of the phonons' energy, so that a parabolic band's current would be carried at that energy.", "For the coupling and the range of masses, a band is taken as a parabola in each direction, which understates α and the polaron's mass where it flattens further out. Where it doesn't reach the phonons' energy, the parabola is fitted where it comes nearest to that, and is rough. In the coupling, a split-off band counts by its Boltzmann factor at 300 K, or is left out if it's over 0.04 eV away and flat in some direction. A polaron's mass is the conductivity mass times the factor that Feynman's whole solution gives for the ellipsoid that best fits its band.", "The remaining notes are on the crystal's structure and ground state.", "Learned potentials relaxed some other structures of this formula and put them higher, and DFT didn't calculate them, so one may still be lower."]}, "run_times": {"this_property": ["r²SCAN DFPT Γ-point phonons, permittivity and Born charges with their ground state (14 atoms, 75 k-points, further k-points of its own for the field's response): 28 s on 16 vCPUs (AMD EPYC).", "r²SCAN single point with band energies, 2 runs (14 atoms, 75 k-points): 7 s (bands at 1 k-point) and 15 s (bands at 42 k-points) on 4 vCPUs (AMD EPYC).", "r²SCAN single point with band energies (14 atoms, 75 k-points, bands at 92 k-points): 9 s on 16 vCPUs (Intel Xeon).", "Together these used 11 vCPU-minutes."]}}